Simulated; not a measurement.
{"formula": "LaRhPd", "space_group": "Imma", "property": "surface energy and work function", "of": {"face": "(0 0 1)", "terminations": ["half a plane of La, with 2 Pd at 0.95 Å beneath it as cut", "half a plane of La, with 2 Rh at 0.99 Å beneath it as cut"]}, "method": {"name": "r²SCAN on a slab", "program": "dft", "known_error": "In our r²SCAN tests, work functions were 0.2 eV too low on average and up to 0.7 (37 faces of 16 crystals), and five elements' mean surface energies within 21% of measurement; compounds' are untested."}, "notes": ["The surface stress is rough: in our test on one face of a metal, it went from 0.8 to 1.9 N/m with the mesh and the thickness.", "The cut leaves half of one plane on each side, and a face that ends in a whole plane can have very different values.", "The cut breaks 16.8 La–Pd (3.21 to 3.22 Å), 16.8 La–Rh (3.19 to 3.20 Å), 13.4 Rh–Pd (2.73 Å) and 6.7 La–La (3.31 to 3.38 Å) bonds per nm², for the two new faces together.", "The slab's two sides differ, so its energy and stress are their means, and any pair of numbers is in the order of the terminations.", "The slab is bare and stoichiometric. A learned potential (PET-OMat) chose its cut and starting positions, from which r²SCAN relaxed it, with its middle held. A reconstruction may have been missed, and no other thickness was tried."], "structure": {"cell": {"a": 5.411, "b": 5.498, "c": 7.743}, "sites": [["La", "4e", 0, 0.25, 0.6274], ["Rh", "4a", 0, 0, 0], ["Pd", "4c", 0.25, 0.25, 0.25]], "relaxed_in": "r²SCAN", "starting_structure": "a calculated one from the Alexandria database", "slab": {"atoms": 48, "thickness_A": 15.5, "surface_cell": {"a": 7.71, "b": 7.71, "gamma": 89.1}}}, "values": {"mean_surface_energy_J_per_m2": 1.25, "work_function_eV": [3.34, 3.17], "mean_tensile_surface_stress_averaged_over_directions_N_per_m": 1.7, "outer_atoms_move_out_from_slab_middle_A": [{"La": -0.41}, {"La": -0.08}]}, "ground_state": {"method": "r²SCAN", "program": "dft", "energy_above_hull_meV_per_atom": 36, "magnetic_order": "none"}, "notes_on_the_results": {"notes": ["Another cut of this face gives 1.32 J/m², as the mean of its two sides.", "Another cut of this face gives 1.36 J/m²."]}, "run_times": {"this_property": ["The learned potential PET-OMat, first guess at the structure, which DFT may not use (6 atoms): 5 s on 4 vCPUs (AMD EPYC).", "The learned potential PET-OMat, screening and relaxations of candidate slabs, 4 runs (at most 112 atoms): from 72 s (1 face) to 4.4 min (12 faces) on 16 vCPUs, summing to 8.6 min.", "r²SCAN relaxation in a fixed cell, 7 runs (cell with vacuum): from 36 s (18 atoms, 49 k-points, 6 steps) to 3.0 min (48 atoms, 28 k-points, 12 steps) on 16 vCPUs, summing to 9.6 min.", "r²SCAN single point, 11 runs: from 35 s (24 atoms, 100 k-points, cell with vacuum) to 3.2 min (12 atoms, 900 k-points) on 16 vCPUs, summing to 13 min.", "r²SCAN single point, 3 runs (6 atoms): from 26 s (1,500 k-points) to 53 s (1,700 k-points) on 4 vCPUs (AMD EPYC), summing to 2.1 min.", "Together these used 8.5 vCPU-hours.", "These runs were for 7 cuts of its faces together."]}}